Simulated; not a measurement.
{"formula": "MgPd5Si2", "space_group": "Immm", "property": "Bader charges", "method": {"name": "r²SCAN, with Bader's analysis of the density", "program": "our DFT code", "known_error": "In our tests on over 100 crystals, our DFT code's and VASP's mean charges of an element differed by 0.01 e in the median, and by about 0.3 e at most, in perchlorates, where our DFT code's match a calculation with all the electrons."}, "notes": ["Sites are numbered by element in the order of the structure's list, and are given only where an element's atoms differ by 0.05 e or more.", "A Bader charge is not an oxidation state: in a salt it's usually smaller, and in an alloy it also counts how the atoms share the space.", "Our own script averages the atoms' charges, and gives any maximum of the density on a bond between two like atoms of a non-metal or metalloid to those atoms.", "Electrons between the atoms, as in an electride, count as an atom's unless the density has a maximum there."], "structure": {"cell": {"a": 3.532, "b": 6.731, "c": 10.583}, "sites": [["Mg", "2a", 0, 0, 0], ["Pd", "2d", 0.5, 0, 0.5], ["Pd", "8l", 0, 0.2269, 0.3582], ["Si", "4j", 0.5, 0, 0.2758]], "relaxed_in": "r²SCAN", "starting_structure": "a calculated one from the Alexandria database"}, "values": {"mean_charges_e": {"Mg": 1.57, "Pd": -0.7, "Si": 0.97}, "charges_of_unlike_sites_e": {"Pd1": -0.47, "Pd2": -0.76}, "mean_basin_volumes_Å3": {"Mg": 7.0, "Pd": 19.4, "Si": 10.9}}, "ground_state": {"method": "r²SCAN", "program": "our DFT code", "energy_above_hull_meV_per_atom": 110, "magnetic_order": "none"}, "run_times": {"this_property": ["Our DFT code, r²SCAN single point with Bader charges (8 atoms, 675 k-points): 40 s on 4 vCPUs (Intel Xeon)."]}}